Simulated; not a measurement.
{"formula": "LiYF4", "space_group": "I4_1/a", "property": "relaxed structure and ground state", "method": {"name": "PBEsol", "program": "dft", "in_general": "The crystal is relaxed with density functional theory in a plane-wave PAW code, using PBEsol, a GGA functional, with spin. DFT starts from a learned potential's guess (PET-MAD or PET-OMat) where that lies near the starting structure, and from the starting structure too where the guess goes far. A few collinear magnetic orders are tried wherever a moment survives, and the relaxation keeps the starting symmetry unless such an order lowers it. All this is at 0 K, for perfectly ordered crystals, without zero-point energy, spin–orbit coupling, a Hubbard U or long-range dispersion forces."}, "values": {"volume_Å3_per_atom": 11.84, "density_g_per_cm3": 4.02, "formation_energy_eV_per_atom": -3.778, "band_gap_eV": 8.01, "least_direct_gap_eV": 8.03, "magnetic_order": "none"}, "structure": {"origin_choice": 2, "cell": {"a": 5.162, "c": 10.668}, "sites": [["Li", "4a", 0, 0.25, 0.125], ["Y", "4b", 0, 0.25, 0.625], ["F", "16f", 0.1654, 0.0317, 0.7938]], "relaxed_in": "PBEsol", "starting_structure": "a measured one from the Crystallography Open Database", "before_relaxation": {"space_group": "I4_1/a", "origin_choice": 2, "cell": {"a": 5.164, "c": 10.741}, "sites": [["Li", "4a", 0, 0.25, 0.125], ["Y", "4b", 0, 0.25, 0.625], ["F", "16f", 0.1645, 0.0317, 0.7937]]}}, "measured": ["Measured at an unlisted temperature: a = 5.164 Å and c = 10.741 Å (Garcia and Ryan, Acta Crystallographica C, 1993; COD 2001129). The relaxed volume is 0.8% smaller. In the measured cell, the relaxed fractional coordinates put every atom within 0.01 Å of its measured place."], "notes_on_the_results": {"notes": ["Relaxed LiYF₄: space group I4_1/a, 12 atoms in the primitive cell, 11.84 Å³ per atom, 4.02 g/cm³", "Neighbours: Li has 4 F at 1.90 Å [LiF₄ tetrahedron, angles 102 to 126°]. Y has 8 F (4 at 2.24 and 4 at 2.29 Å) [YF₈ triangular dodecahedron]. F has 1 Li at 1.90 Å and 2 Y at 2.24 and 2.29 Å. The shortest Li–Y distance is 3.65 Å, Li–Li 3.71 Å and Y–Y 3.71 Å.", "Formation energy: −3.778 eV per atom, from bcc Li (space group Im-3m), hcp Y (space group P6_3/mmc) and F₂ molecules.", "Magnetism: no moments survive from a start with parallel spins.", "Band gap (PBEsol): 8.01 eV, indirect, from the zone-boundary point k = (0, 0, 1) to Γ. The least direct gap is 8.03 eV, at Γ. Here k is in the reciprocal axes of the conventional cell."]}, "run_times": {"this_calculation": ["PBEsol single point, 2 runs (12 atoms): 3 s (245 k-points) and 5 s (75 k-points, spin-polarised) on 4 vCPUs (AMD EPYC).", "PBEsol relaxation (12 atoms, 75 k-points, 6 steps): 11 s on 4 vCPUs (AMD EPYC).", "PBEsol single point with band energies, 2 runs (12 atoms, 75 k-points): 2 s (bands at 6 k-points) and 6 s (bands at 81 k-points) on 4 vCPUs (AMD EPYC).", "Together these used 1.8 vCPU-minutes."]}}